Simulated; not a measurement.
{"formula": "Ca4U2O9", "space_group": "P-3c1", "property": "orbital make-up of the electronic states", "method": {"name": "r²SCAN+U (U = 1 eV on uranium), with Löwdin's projections of the states", "program": "dft", "known_error": "We haven't tested it with a U on an f shell, and without a U another choice of orbitals often changes a share by 10 to 60% of itself, and typically moves a centre by 0.1 eV, or by 0.3 for an early metal's d and 0.7 for a metal's p."}, "notes": ["The DFT code projects the states on free atoms' orbitals, made orthogonal by Löwdin's method, and our own script averages over energy, so counts and shares are approximate.", "A shell's centre is the mean energy of the middle 80% of its filled states, over all its element's atoms, and its marks are the means around their 10% and 90% points. Its count includes its share of the bonds, so a formally empty shell has one too.", "What a shell has below the lowest energy that is counted, as in the 2s bands of N, O and F, is left out, so its count can be short.", "Energies are from the valence-band top, and states are counted down to −12 eV. A shell may have gaps between its marks, so its centre is a mean and needn't be a level. Weight in a distant band can pull a mark far out, and the centre too.", "The U lowers the filled states of the shell that it acts on and raises the empty ones, so these figures depend on its size.", "In reality the 5f states of U are much changed by spin–orbit coupling and by correlation, which are left out, so their figures are only a rough guide.", "The shares of the highest filled and the lowest empty state are means over any states that are degenerate with them. Those within 0.3 eV can differ, since a flatter band nearby can outweigh that state.", "The rest of the states lies in shells that aren't named, such as most elements' outer s, or in no orbital, as between the atoms. Most metals' empty p shells aren't projected on, so their neighbours' counts and shares take in part of that weight.", "The empty d shell of Ca is projected on for the shares, and not for the counts.", "The d shells of Ca and U are wide enough to take in part of the neighbours' states, so their weight in the filled states can be too high.", "The remaining notes are on the crystal's structure and ground state.", "The ground state's moments on uranium are the spins alone, without the orbital moments that spin–orbit coupling brings. The real moments on uranium, and their order, may be quite different, or they may vanish.", "In our tests on UO₂, CeO₂ and CeF₃, the gap in r²SCAN+U was about 1 to 3 eV too narrow (against the measured gaps in Chen and Kaltsoyannis, J. Phys. Chem. C 126, 11426, 2022; Lukens et al., Chemical Science, 2023; and Itoh et al., Journal of Luminescence, 2009).", "With spin–orbit coupling a gap in r²SCAN+U is usually too narrow, so it needn't be nearer the real one than the gap without.", "r²SCAN+U can choose the wrong magnetic order, or give one to a crystal that really has none."], "caution": "The crystal's structure or ground state is in some doubt; see the notes after the results.", "structure": {"cell": {"a": 5.82, "c": 15.292}, "sites": [["Ca", "4d", "1/3", "2/3", 0.0206], ["Ca", "4d", "1/3", "2/3", 0.3086], ["U", "4c", 0, 0, 0.1428], ["O", "6f", 0.2702, 0, 0.25], ["O", "12g", 0.0387, 0.3459, 0.9138]], "relaxed_in": "r²SCAN+U (U = 1 eV on uranium)", "starting_structure": "a calculated one from the Alexandria database"}, "values": {"filled_shells": {"U 6d": {"electrons_per_atom": 1.7, "centre_eV": -3.73, "lower_mark_eV": -4.4, "upper_mark_eV": -2.6}, "U 5f": {"electrons_per_atom": 2.5, "centre_eV": -1.56, "lower_mark_eV": -3.3, "upper_mark_eV": 0.0}, "O 2p": {"electrons_per_atom": 4.9, "centre_eV": -2.71, "lower_mark_eV": -4.1, "upper_mark_eV": -1.5}}, "shares_within_0.3_eV_of_the_valence_band_top_percent": {"U 5f": 94, "O 2p": 4, "U 6d": 1, "the rest": 1}, "shares_within_0.3_eV_of_the_conduction_band_bottom_percent": {"U 5f": 75, "O 2p": 8, "U 6d": 5, "Ca 3d": 5, "the rest": 7}, "shares_of_the_highest_filled_state_percent": {"U 5f": 92, "O 2p": 6, "U 6d": 1}, "shares_of_the_lowest_empty_state_percent": {"U 5f": 75, "Ca 3d": 8, "O 2p": 6, "U 6d": 4, "the rest": 7}}, "ground_state": {"method": "r²SCAN+U", "program": "dft", "energy_above_hull_meV_per_atom": 35, "magnetic_order": "antiferromagnetic"}, "notes_on_the_results": {"notes": ["The remaining notes are on the crystal's structure and ground state.", "The electrons with a U may settle in several states, and this is the lowest that a search found in this cell."]}, "run_times": {"this_property": ["r²SCAN+U single point with density of states, 2 runs (30 atoms, 75 k-points, 484-point k-mesh for the density of states, spin-polarised): 3.4 to 6.7 min each on 16 vCPUs (Intel Xeon).", "Of these, the runs added for the analysis of the shells (methods run: r²SCAN+U) used 1.8 vCPU-hours.", "Of these, the runs added for the analysis of the band edges (methods run: r²SCAN+U) used 54 vCPU-minutes.", "A calculation may also rest on runs that weren't added for it."]}}